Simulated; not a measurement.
{"formula": "Sr5Si2N6", "space_group": "C2/m", "property": "elastic stiffness", "method": {"name": "r²SCAN, from the stresses under strains of about 1% with the atoms relaxed, at 0 K", "program": "dft", "known_error": "In our tests of r²SCAN on semiconductors and insulators without moments, the bulk modulus was typically 6% from the measured one (167 crystals), and the shear modulus 4%, mostly too high (57)."}, "notes": ["The constants are the independent ones, in Voigt's notation, with x along a and y in the plane of a and b.", "The first three moduli are a polycrystal's, as Hill's means of Reuss's and Voigt's bounds, and they give the sound speeds and the Debye temperature. The hydrostatic bulk modulus is a single crystal's, in the limit of zero pressure. The minimum conductivity is Cahill's estimate of what vibrations alone would carry in the same solid fully disordered, at high temperature, and isn't the crystal's.", "An elastically stable crystal can still have unstable vibrations.", "The remaining notes are on the crystal's structure and ground state.", "The gap in r²SCAN is typically 20 to 30% too narrow, by our tests."], "values": {"bulk_modulus_GPa": 86.0, "shear_modulus_GPa": 36.1, "young_modulus_GPa": 94.9, "poisson_ratio": 0.32, "elastically_stable": true, "elastic_constants_GPa": {"C11": 144, "C12": 41.6, "C13": 80.0, "C22": 141, "C23": 53.2, "C33": 158, "C44": 34.6, "C55": 54.2, "C66": 20.2, "C15": -3.9, "C25": -25.9, "C35": 8.1, "C46": -5.8}, "density_g_per_cm3": 4.47, "hydrostatic_bulk_modulus_GPa": 84.0, "bulk_modulus_bounds_GPa": [84.0, 88.1], "shear_modulus_bounds_GPa": [32.5, 39.7], "universal_anisotropy_index": 1.2, "bulk_over_shear_modulus": 2.38, "young_moduli_along_x_y_z_GPa": [101, 107, 101], "linear_compressibilities_along_x_y_z_per_TPa": [4.2, 5.48, 2.23], "longitudinal_sound_speed_km_per_s": 5.48, "transverse_sound_speed_km_per_s": 2.84, "mean_sound_speed_km_per_s": 3.18, "debye_temperature_K": 372, "minimum_lattice_thermal_conductivity_W_per_m_K": 0.96}, "structure": {"cell": {"a": 6.623, "b": 10.349, "c": 12.771, "beta": 100.88}, "sites": [["Sr", "4g", 0, 0.1879, 0], ["Sr", "4h", 0, 0.2352, 0.5], ["Sr", "4i", 0.0945, 0, 0.7029], ["Sr", "8j", 0.0589, 0.3274, 0.7639], ["Si", "4i", 0.3334, 0, 0.4306], ["Si", "4i", 0.3533, 0, 0.9263], ["N", "4i", 0.3671, 0, 0.0677], ["N", "4i", 0.3932, 0, 0.5767], ["N", "8j", 0.2103, 0.1394, 0.3736], ["N", "8j", 0.247, 0.1417, 0.8648]], "relaxed_in": "r²SCAN", "starting_structure": "a guess, made by putting other elements into another crystal's structure, and relaxing or resizing it with learned potentials"}, "ground_state": {"method": "r²SCAN", "program": "dft", "energy_above_hull_meV_per_atom": 21, "magnetic_order": "none"}, "notes_on_the_results": {"notes": ["The remaining notes are on the crystal's structure and ground state.", "The crystal lies 21 meV per atom above another structure of this formula, one from the Materials Project in space group C2/c."]}, "run_times": {"this_property": ["r²SCAN relaxation in a fixed cell for the elastic constants, 9 runs (26 atoms, 50 k-points): from 15 s (1 step) to 71 s (5 steps) on 16 vCPUs (Intel Xeon), summing to 5.0 min."]}}